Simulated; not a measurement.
{"formula": "TiTe2", "space_group": "P-3m1", "property": "phonon-limited electrical resistivity", "method": {"name": "Harmonic phonons and their coupling to the electrons by linear response in r²SCAN, without spin–orbit coupling, and then the Boltzmann equation, whose result our own script scales to the converged plasma energy", "program": "dft", "known_error": "In our tests it gave 0.35 to 1.6 times the measured resistivities of 37 compounds, and typically 0.85 times."}, "notes": ["The mesh of phonons stands for a supercell 11 Å wide. The electrons' smearing of 0.4 eV, with which the phonons were calculated, can hide a weak charge-density wave. For the sums over the Fermi surface, the phonons and their coupling were interpolated onto a much denser mesh.", "The resistivity that is given without an axis is the inverse of the conductivity's mean over directions, the mean free path is a mean too, and the plasma energy a root mean square.", "In our tests on 20 superconductors, λ in r²SCAN was typically 1.5 times the value inferred from experiment."], "caution": "Some of these results are doubtful; see the notes after them.", "values": {"resistivity_300K_microohm_cm": 88, "resistivity_by_axis_300K_microohm_cm": {"a": 63, "c": 480}, "resistivity_rise_300K_percent_per_K": 0.35, "resistivity_77K_microohm_cm": 15, "resistivity_of_8nm_wire_along_best_of_three_axes_300K_microohm_cm": null, "current_weighted_mean_free_path_300K_nm": 4.6, "drude_lifetime_300K_fs": 9.8, "electronic_thermal_conductivity_by_wiedemann_franz_300K_W_per_m_K": 8.3, "plasma_energy_eV": 2.4, "plasma_energy_by_axis_eV": {"a": 2.9, "c": 0.79}, "root_mean_square_fermi_speed_1e6_m_per_s": 0.4, "states_of_both_spins_at_fermi_level_per_eV_per_atom": 0.39, "electron_phonon_coupling_lambda": 0.29, "transport_electron_phonon_coupling": 0.46, "phonon_energy_below_which_half_of_the_transport_coupling_lies_meV": 15, "phonon_energy_below_which_half_of_the_resistivity_at_77K_lies_meV": 14}, "measured": ["Measured: resistivity 439 μΩ cm (single crystal, 295 K)."], "structure": {"cell": {"a": 3.78, "c": 6.622}, "sites": [["Ti", "1a", 0, 0, 0], ["Te", "2d", "1/3", "2/3", 0.2565]], "relaxed_in": "r²SCAN+rVV10", "starting_structure": "a measured one from the Crystallography Open Database"}, "ground_state": {"method": "r²SCAN+rVV10", "program": "dft", "energy_above_hull_meV_per_atom": 0, "magnetic_order": "none"}, "notes_on_the_results": {"notes": ["A separate calculation in PBEsol, with spin–orbit coupling, gave 48 μΩ cm at 300 K, so either value may be well off.", "The values aren't for the structure given, but for the one to which it relaxes again in r²SCAN without dispersion forces, where its volume is 5.5% larger and its cell's proportions change by 4%.", "The density of states is averaged over much less than 0.1 eV, and a mean over that range differs from it.", "In μΩ cm, the resistivity is 1207 times the transport coupling, λ_tr, over the square of the plasma energy in eV, times 0.97 for how fully 300 K excites the phonons, and times 0.94 for the rest: the current favours the states that scatter least, and the bands change within kT of the Fermi level. The rise with temperature and the value at 77 K are by Ziman's formula, which at 77 K lay 10 to 80% above the full Boltzmann equation in our tests.", "A square wire 8 nm wide along a, the best of three directions at right angles, would have 87.1 μΩ cm, if its walls scatter every electron diffusely. That isn't converged, so it isn't among the values.", "The mean free path isn't scaled to the converged plasma energy, and its convergence with the mesh for the Fermi surface wasn't checked. With an eighth of the points on the mesh for the Fermi surface, the resistivity comes out 6% higher, and changes by up to 6% along single directions, and the wire's differs by 36%. That is usually mostly the coarser mesh's own error, and no error bar. The full mesh's density of states is within 3% of the converged one. The phonons' own mesh wasn't refined. At q = (0.5, 0, 0) and q = (0.5, 0, 0.5) in the reciprocal axes of the cell that is given, where a distortion would double the primitive cell, the phonons are merely interpolated, so an instability there could be missed.", "The remaining notes are on the crystal's structure and ground state.", "Only estimates put some other structures of this formula higher, so one may still be lower. They rest on stored DFT results in the DFT code's r²SCAN, shifted by a fit to the scale of the DFT code's r²SCAN+rVV10. Only the shift depends on structures that a learned potential relaxed."]}, "run_times": {"this_property": ["r²SCAN single point (3 atoms, 144 k-points): 7 s on 4 vCPUs (AMD EPYC).", "r²SCAN relaxation (3 atoms, 576 k-points, 7 steps): 20 s on 4 vCPUs (AMD EPYC).", "r²SCAN relaxation (3 atoms, 3,000 k-points, 2 steps): 8 s on 16 vCPUs (AMD EPYC).", "r²SCAN DFPT electron–phonon coupling with its ground state, Boltzmann resistivity and Eliashberg equations (3 atoms, 486 k-points, 18-point q-mesh, 9,216-point fine k- and q-mesh): 15 min on 16 vCPUs (AMD EPYC).", "Together these used 4.0 vCPU-hours."]}}